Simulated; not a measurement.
{"formula": "TiTaO4", "space_group": "Pc", "property": "electric field gradients and quadrupole couplings", "method": {"name": "r²SCAN+U (U = 1.4 eV on Ti)", "program": "dft", "known_error": "In our tests on 74 crystals, none a known magnet or with a U, 83 quadrupole couplings lay typically 10% from the measured ones, but small ones can be far off, and in four salts with nearly degenerate d orbitals Fe's Mössbauer splittings were mostly 1.6 to 3 times too large."}, "notes": ["The gradients are for atoms at rest. Vzz is the tensor's principal value of largest size. A coupling is the size of eQVzz/h, for the isotope's tabulated quadrupole moment Q (Stone, IAEA, INDC(NDS)-0833, 2021). A site's number counts its element's sites in the structure's order.", "Spin–orbit coupling is left out, which can move the gradients at and beside Ta. In our tests it moved some heavy elements' by next to nothing, and Bi's in Bi₂Se₃ by over half.", "The gradients are those of the magnetic state, whose order, uneven filling of the orbitals or slight distortion can give a site a gradient or an asymmetry that the structure's symmetry forbids. Where it makes a site's atoms differ, the largest is given. An NQR line leaves out the hyperfine field of that order, which would split it.", "The remaining notes are on the crystal's structure and ground state.", "r²SCAN+U can choose the wrong magnetic order, or give one to a crystal that really has none.", "A U can give moments to a compound with one d electron that really has none, as it does the metal SrVO₃, and VO₂, whose ions really pair.", "With a U, an order of the d orbitals can distort a crystal far more than it really does."], "caution": "The crystal's structure or ground state is in some doubt; see the notes after the results.", "values": {"sites": {"Ti": {"Vzz_1e21_V_per_m2": 6.29, "asymmetry": 0.15, "Vzz_axis": "at 14° to its shortest bond (to O)", "isotope": "49Ti", "quadrupole_coupling_size_MHz": 37.6, "highest_NQR_line_MHz": 8.03}, "Ta": {"Vzz_1e21_V_per_m2": 15.8, "asymmetry": 0.45, "isotope": "181Ta", "quadrupole_coupling_size_MHz": 1211, "highest_NQR_line_MHz": 254}, "O1": {"Vzz_1e21_V_per_m2": -2.27, "asymmetry": 0.44, "isotope": "17O", "quadrupole_coupling_size_MHz": 1.41, "highest_NQR_line_MHz": 0.407}, "O2": {"Vzz_1e21_V_per_m2": -3.05, "asymmetry": 0.38, "isotope": "17O", "quadrupole_coupling_size_MHz": 1.89, "highest_NQR_line_MHz": 0.552}, "O3": {"Vzz_1e21_V_per_m2": -2.82, "asymmetry": 0.77, "isotope": "17O", "quadrupole_coupling_size_MHz": 1.74, "highest_NQR_line_MHz": 0.479}, "O4": {"Vzz_1e21_V_per_m2": -2.08, "asymmetry": 0.18, "isotope": "17O", "quadrupole_coupling_size_MHz": 1.29, "highest_NQR_line_MHz": 0.385}}}, "structure": {"cell": {"a": 4.717, "b": 5.646, "c": 5.087, "beta": 90.26}, "sites": [["Ti", "2a", 0, 0.1607, 0], ["Ta", "2a", 0.4985, 0.3247, 0.4963], ["O", "2a", 0.228, 0.1251, 0.6562], ["O", "2a", 0.2728, 0.3814, 0.1671], ["O", "2a", 0.7132, 0.3904, 0.8193], ["O", "2a", 0.7605, 0.111, 0.3436]], "relaxed_in": "r²SCAN+U (U = 1.4 eV on Ti)", "starting_structure": "a calculated one from the Open Quantum Materials Database"}, "ground_state": {"method": "r²SCAN+U", "program": "dft", "energy_above_hull_meV_per_atom": 0, "magnetic_order": "ferromagnetic", "kind_of_order_is_decided_in_this_method": false}, "notes_on_the_results": {"notes": ["The remaining notes are on the crystal's structure and ground state.", "The crystal's relaxation began in space group P2/c with 12 atoms in the primitive cell, and didn't keep that symmetry.", "The magnetic order is undecided, since the lowest states are too close to rank with confidence.", "The gap depends on the order: in r²SCAN+U and on the same k-points, another state, with opposed spins and no net moment, has a gap that is 0.20 eV wider.", "The electrons with a U may settle in several states, and this is the lowest that a search found in this cell."]}, "run_times": {"this_property": ["r²SCAN+U single point with electric field gradients (12 atoms, 360 k-points, spin-polarised): 36 s on 16 vCPUs (AMD EPYC)."]}}